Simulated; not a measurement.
{"formula": "HoAl3(BO3)4", "space_group": "R32", "property": "point defect", "of": {"defect": "N on O's site", "site": ["O", "9e", 0.5916, 0, 0.5]}, "method": {"name": "DD-RSH-CAM supercell at one k-point, with the atoms held where r²SCAN left them after a search in PBEsol, and corrected for its size", "program": "VASP 6.6.1, with our DFT code for the band gap and the permittivities, and pydefect 0.10.1 for the correction", "known_error": "Four deep acceptors' levels were 0.4 to 1.2 eV deeper than measured."}, "notes": ["Only the nearest neighbours are listed, so longer bonds may be left out.", "In our tests on nine oxides of Zn, Cd or main-group metals, DD-RSH-CAM's gap was always wider than the measured one, by 0.7 eV on average. So this gap may be too wide, and levels may lie nearer one edge or both than is given.", "The remaining notes are on the crystal's structure and ground state.", "Ho is calculated as trivalent, with its 4f electrons held in the core, so their moment and levels are left out. Its PAW file is pslibrary's, regenerated with an added f projector that was set by agreement with VASP.", "The gap in r²SCAN is usually too narrow, but the 4f levels that are left out, above all Pr's and Tb's, can really lie inside a wide gap, and make the real one narrower still."], "caution": "Some of these results are doubtful; see the notes after them.", "values": {"host_band_gap_eV": 9.74, "stable_charges": null, "transition_levels": [{"charges": "+1/0", "above_valence_band_eV": null, "below_conduction_band_eV": null}, {"charges": "0/-1", "above_valence_band_eV": 4.4, "below_conduction_band_eV": 5.34}]}, "structure": {"cell": {"a": 9.276, "c": 7.208}, "sites": [["Ho", "3a", 0, 0, 0], ["Al", "9d", 0.5556, 0, 0], ["B", "3b", 0, 0, 0.5], ["B", "9e", 0.4433, 0, 0.5], ["O", "9e", 0.5916, 0, 0.5], ["O", "9e", 0.8512, 0, 0.5], ["O", "18f", 0.033, 0.2164, 0.1872]], "relaxed_in": "r²SCAN", "starting_structure": "a measured one from the Crystallography Open Database"}, "ground_state": {"method": "r²SCAN", "program": "our DFT code", "energy_above_hull_meV_per_atom": 0, "magnetic_order_without_4f_moments": "none"}, "notes_on_the_results": {"notes": ["Charges from +1 to −1 were calculated, in a supercell of 120 atoms whose images lie 11.0 Å apart. There, at one mean-value k-point, away from Γ, VASP relaxed eleven defect structures with PBEsol, and then, with r²SCAN, the best at each charge that the defect held. A relaxation stops, often at its first step in the second functional, once it is predicted to gain under 4 meV more in the first or 8 meV in the second, and that gain is counted. One that runs out of steps may have up to 50 meV left. The size correction (after Kumagai and Oba) uses a static permittivity of 9.7 to 11.0 by axis. Of three sites it is on the one that is lowest at a charge of −1, by 0.14 and 0.46 eV in PBEsol. Its other charges were started only there, and on another site its levels may differ.", "VASP then ran DD-RSH-CAM on three of the defect's structures and on the perfect cell, with the atoms held. Those are the states that were stable in r²SCAN or might become so, and the hybrid hasn't tested any other charge. The valence-band top is the perfect cell's highest level, moved by r²SCAN's step from its k-point to the true top, and the gap of 9.7 eV is DD-RSH-CAM's by our DFT code. The 4f electrons of Ho are held in the core, so any band edge, level or trapping that they would bring is left out. DD-RSH-CAM's share of exact exchange falls from 100% at short range to 32% at long range, which is the inverse of the crystal's electronic permittivity, and is half way between at 0.3 Å.", "The study in r²SCAN has these doubts. At a charge of +1, but for the move of the valence-band top to HSE06's, holes are bound hardly more deeply than in the perfect crystal, if at all, and may lie on the host. So that charge isn't counted. Whether a charge more positive than 0 is stable isn't known, since that turns on an energy that this method can't give. The hybrid ran only on its structures, so a level beside a charge of +1 isn't settled here either.", "As the Fermi level rises through the gap, the defect's charge seems to go from +1 to 0, then −1. (+1/0) isn't settled, and came out 0.89 eV above the valence-band top and 8.85 eV below the conduction-band bottom. (0/−1) lies 4.40 eV above the valence-band top and 5.34 eV below the conduction-band bottom.", "Counting from the valence-band top, the study from r²SCAN's energies, in HSE06's gap of 7.5 eV, has (+1/0) at 0.50 eV; (0/−1) at 2.90 eV. That puts (+1/0) 7.03 eV and (0/−1) 4.63 eV below HSE06's conduction-band bottom. Not all of that study's levels are settled.", "At a charge of −1, it has 1 B at 1.38 Å and 2 Al at 1.88 Å, where O had 1 B at 1.38 Å and 2 Al at 1.93 Å. At a charge of 0, with one unpaired electron and 77% of the atoms' spin on one N, it has 1 B at 1.42 Å and 2 Al at 1.95 Å, where O had 1 B at 1.38 Å and 2 Al at 1.93 Å. At a charge of +1, it has 1 B at 1.42 Å and 2 Al at 2.00 Å, where O had 1 B at 1.38 Å and 2 Al at 1.93 Å.", "At a charge of +1, DD-RSH-CAM leaves a force of 2.8 eV/Å, net of any in the perfect cell, on an atom, so that state might gain up to some tenths of an eV by relaxing."]}, "run_times": {"this_property": ["Our DFT code, r²SCAN DFPT permittivity and Born charges with their ground state (20 atoms, 4×4×4 k-mesh): 79 s on 16 vCPUs (Intel Xeon).", "Our DFT code, RPA@r²SCAN dielectric matrix at one q-point with its ground state (20 atoms, 4 k-points, 747 empty bands, 150 eV screening cutoff): 30 s on 16 vCPUs (Intel Xeon).", "Our DFT code, DD-RSH-CAM single point (20 atoms, 28 k-points): 35 s on 16 vCPUs (Intel Xeon).", "Our DFT code, DD-RSH-CAM's screened stand-in single point with band energies (20 atoms, 28 k-points, bands at 4 k-points): 86 s on 16 vCPUs (Intel Xeon).", "Our DFT code, r²SCAN single point (20 atoms, 4×4×4 k-mesh): 17 s on 4 vCPUs (Intel Xeon).", "Our DFT code, HSE06 single point with band energies (20 atoms, 28 k-points, bands at 4 k-points): 47 s on 16 vCPUs (Intel Xeon).", "Our DFT code, r²SCAN single point with band energies (20 atoms, 100 k-points, bands at 4 k-points): 16 s on 4 vCPUs (Intel Xeon).", "Our DFT code, r²SCAN DFPT Γ-point phonons, permittivity and Born charges with their ground state (20 atoms, 4×4×4 k-mesh): 4.5 min on 16 vCPUs (AMD EPYC).", "pydefect, finite-size charge corrections, 12 runs: 2 to 4 s each on 4 vCPUs, summing to 31 s.", "Its runs, timed or not, include those on the perfect crystal, and the semilocal search for the defect's structures."]}}